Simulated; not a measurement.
{"formula": "PbInSe2", "space_group": "Cm", "property": "orbital make-up of the electronic states", "method": {"name": "r²SCAN+rVV10, with Löwdin's projections of the states", "program": "our DFT code", "known_error": "In our tests on 61 crystals, our DFT code and VASP agreed within 0.05 eV on a centre and 1 point on a share nine times in ten, but another choice of orbitals often changes a share by 10 to 60% of itself, and typically moves a centre by 0.1 eV, or by 0.3 for an early metal's d and 0.7 for a metal's p."}, "notes": ["Our DFT code projects the states on free atoms' orbitals, made orthogonal by Löwdin's method, and our own script averages over energy, so counts and shares are approximate.", "A shell's centre is the mean energy of the middle 80% of its filled states, over all its element's atoms, and its marks are the means around their 10% and 90% points. Its count includes its share of the bonds, so a formally empty shell has one too.", "Energies are from the valence-band top, and states are counted down to −17 eV. A shell may have gaps between its marks, so its centre is a mean and needn't be a level. Weight in a distant band can pull a mark far out, and the centre too.", "The shares of the highest filled and the lowest empty state are means over any states that are degenerate with them. Those within 0.3 eV can differ, since a flatter band nearby can outweigh that state.", "The rest of the states lies in shells that aren't named, such as most elements' outer s, or in no orbital, as between the atoms.", "These states are calculated without spin–orbit coupling, which would split In 5p, Pb 6p and Se 4p, and could mix or swap the make-up of the band edges.", "The remaining notes are on the crystal's structure and ground state.", "The ground state's two gaps alone don't show whether spin–orbit coupling has inverted the bands.", "Without spin–orbit coupling, the gap in r²SCAN+rVV10 of a compound of Pb, Bi or Po can be far wider than the real one, as it is in PbTe and Bi₂Te₃.", "With spin–orbit coupling a gap in r²SCAN+rVV10 is usually too narrow, unless the bands are inverted, so it needn't be nearer the real one than the gap without."], "structure": {"cell": {"a": 14.584, "b": 4.182, "c": 9.983, "beta": 129.58}, "sites": [["Pb", "2a", 0, 0, 0], ["Pb", "2a", 0.4095, 0, 0.3773], ["In", "2a", 0.1639, 0, 0.7858], ["In", "2a", 0.7892, 0, 0.6046], ["Se", "2a", 0.1263, 0, 0.4946], ["Se", "2a", 0.3863, 0, 0.0497], ["Se", "2a", 0.5498, 0, 0.7779], ["Se", "2a", 0.7461, 0, 0.3011]], "relaxed_in": "r²SCAN+rVV10", "starting_structure": "a calculated one from the Alexandria database"}, "values": {"filled_shells": {"Pb 6s": {"electrons_per_atom": 1.9, "centre_eV": -7.77, "lower_mark_eV": -9.5, "upper_mark_eV": -2.0}, "Pb 6p": {"electrons_per_atom": 1.7, "centre_eV": null, "lower_mark_eV": null, "upper_mark_eV": -1.1}, "In 5s": {"electrons_per_atom": 1.2, "centre_eV": -5.39, "lower_mark_eV": -10.7, "upper_mark_eV": -1.2}, "In 5p": {"electrons_per_atom": 1.5, "centre_eV": null, "lower_mark_eV": null, "upper_mark_eV": -1.4}, "Se 4p": {"electrons_per_atom": 4.5, "centre_eV": -2.97, "lower_mark_eV": -5.8, "upper_mark_eV": -1.4}}, "shares_within_0.3_eV_of_the_valence_band_top_percent": {"Se 4p": 53, "In 5s": 14, "Pb 6p": 11, "Pb 6s": 10, "In 5p": 8, "the rest": 4}, "shares_within_0.3_eV_of_the_conduction_band_bottom_percent": {"Pb 6p": 29, "Se 4p": 23, "In 5s": 18, "In 5p": 12, "Pb 6s": 2, "the rest": 16}, "shares_of_the_highest_filled_state_percent": {"Se 4p": 57, "In 5s": 14, "Pb 6s": 9, "Pb 6p": 8, "In 5p": 6, "the rest": 6}, "shares_of_the_lowest_empty_state_percent": {"Pb 6p": 25, "In 5s": 24, "Se 4p": 23, "In 5p": 10, "Pb 6s": 2, "the rest": 16}}, "ground_state": {"method": "r²SCAN+rVV10", "program": "our DFT code", "energy_above_hull_meV_per_atom": 46, "magnetic_order": "none"}, "notes_on_the_results": {"notes": ["Part of Pb 6p lies far down, among the s bands, which pull its lower mark down to −10.7 eV, and can pull its centre too, which comes out at −3.51 eV, so neither is given as a value.", "Part of In 5p lies far down, among the s bands, which pull its lower mark down to −13.3 eV, and can pull its centre too, which comes out at −5.42 eV, so neither is given as a value."]}, "run_times": {"this_property": ["Our DFT code, r²SCAN+rVV10 single point with density of states (8 atoms, 8×8×8 k-mesh, 15×15×15 k-mesh for the density of states): 2.8 min on 16 vCPUs (Intel Xeon)."]}}